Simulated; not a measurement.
{"formula": "GaSnBr5", "space_group": "Cc", "property": "Bader charges", "method": {"name": "r²SCAN+rVV10, with Bader's analysis of the density", "program": "our DFT code", "known_error": "In our tests on over 100 crystals, our DFT code's and VASP's mean charges of an element differed by 0.01 e in the median, and by about 0.3 e at most, in perchlorates, where our DFT code's match a calculation with all the electrons."}, "notes": ["A Bader charge is not an oxidation state: in a salt it's usually smaller, and in an alloy it also counts how the atoms share the space.", "Our own script averages the atoms' charges, and gives any maximum of the density on a bond between two like atoms of a non-metal or metalloid to those atoms.", "The values leave out spin–orbit coupling.", "The remaining notes are on the crystal's structure and ground state.", "The gap of a halide in r²SCAN+rVV10 is typically 25 to 35% too narrow, by our tests."], "caution": "The crystal's structure or ground state is in some doubt; see the notes after the results.", "values": {"mean_charges_e": {"Ga": 1.4, "Sn": 1.19, "Br": -0.52}, "mean_basin_volumes_Å3": {"Ga": 12.7, "Sn": 27.9, "Br": 38.9}}, "structure": {"cell": {"a": 11.75, "b": 9.177, "c": 11.553, "beta": 129.21}, "sites": [["Ga", "4a", 0, 0.0711, 0], ["Sn", "4a", 0.0221, 0.5592, 0.2445], ["Br", "4a", 0.1145, 0.4649, 0.499], ["Br", "4a", -0.0872, 0.2487, 0.0675], ["Br", "4a", 0.237, 0.0039, 0.7015], ["Br", "4a", 0.3458, 0.3631, 0.9029], ["Br", "4a", 0.5038, 0.3624, 0.3043]], "relaxed_in": "r²SCAN+rVV10", "starting_structure": "a calculated one from the Alexandria database"}, "ground_state": {"method": "r²SCAN+rVV10", "program": "our DFT code", "energy_above_hull_meV_per_atom": 53, "magnetic_order": "none"}, "notes_on_the_results": {"notes": ["The basins leave out 3% of the cell, where the density is under 0.001 electrons per bohr³.", "The remaining notes are on the crystal's structure and ground state.", "The crystal's relaxation moved far from the starting structure."]}, "run_times": {"this_property": ["Our DFT code, r²SCAN+rVV10 single point with Bader charges (14 atoms, 80 k-points): 29 s on 16 vCPUs (Intel Xeon)."]}}